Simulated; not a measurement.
{"formula": "Y0.9In0.1TaO4", "space_group": "P2/c", "property": "random alloy", "of": {"alloy": "Y1-xInxTaO4", "x": 0.1}, "method": {"name": "r²SCAN on a special quasirandom cell of 120 atoms, at 0 K and without the entropy of mixing; the gap is HSE06's without spin–orbit coupling, self-consistent on one k-point, plus what a dense mesh adds in the end members, and with degenerate band edges averaged", "program": "The DFT code, and icet 4.0 for the arrangement"}, "notes": ["The gap with spin–orbit coupling is HSE06's, less the 0.03 eV that the coupling takes from the end members' gaps in r²SCAN, in proportion.", "In our tests two codes' mixing energies differed by up to 1.3 meV per atom, which here would be 0.09 eV in the interaction parameter.", "The cell holds only 2 In atoms, so it is a rough stand-in for a random alloy.", "The distances are means over each shared site's 8 nearest atoms.", "Coordinates of k are in the reciprocal axes of the conventional cell."], "caution": "Some of these results are doubtful; see the notes after them.", "values": {"band_gap_eV": 5.63, "band_gap_with_spin_orbit_eV": 5.6, "gap_type": null, "bowing_at_this_x_eV": null, "end_members_gaps_in_this_structure_eV": {"YTaO4": 5.7}, "mixing_energy_meV_per_atom": 7.9, "interaction_parameter_eV_per_shared_site": 0.527, "formation_energy_eV_per_atom": -3.462, "density_g_per_cm3": 7.56, "volume_Å3_per_atom": 12.31, "volume_above_vegards_law_percent": 0.5, "mean_nearest_neighbour_distances_Å": {"Y–O": 2.38, "In–O": 2.39}}, "structure": {"cell": {"a": 5.097, "b": 5.524, "c": 5.276, "beta": 95.91}, "sites": [[{"Y": 0.9, "In": 0.1}, "2e", 0, 0.2274, 0.25], ["Ta", "2f", 0.5, 0.6916, 0.25], ["O", "4g", 0.2492, 0.0912, 0.5999], ["O", "4g", 0.2724, 0.4289, 1.0057]], "relaxed_in": "r²SCAN", "starting_structure": "one between the relaxed YTaO4 and InTaO4, both begun in the structure of YTaO4, which is a measured one from the Crystallography Open Database"}, "ground_state": {"method": "r²SCAN", "program": "dft", "energy_above_hull_meV_per_atom": 8}, "notes_on_the_results": {"notes": ["The conduction bottom has only 21% of its weight near k = (0.13, 0, 0.45), unlike an end member's, so the gap counts as neither direct nor indirect. It may be narrower in a larger cell.", "The bowing has no value, since the end members' structures differ too much. Taken as they stand, the gaps would give 5.46 eV.", "That figure is of the gap from Γ to near k = (0.13, 0, 0.45), which is 6.20 eV in YTaO4 and 5.46 in InTaO4.", "In the form that it relaxes to, InTaO4 has a gap of 5.32 eV.", "InTaO4 keeps this space group, but differs much from YTaO4 in its atoms' places or its cell's shape, and the mixing energy and Vegard's law are taken from that form.", "The structure is the supercell's average, in YTaO4's symmetry, and the atoms lie up to 0.22 Å from its sites. A learned potential took the relaxation's first steps, and DFT finished it.", "The formation energy is relative to tetragonal In, hcp Y (ferromagnetic in r²SCAN, unlike the real metal; the moments lower that metal by about 40 meV per Y atom), bcc Ta and O₂ molecules."], "on_the_method": {"known_error": "In our tests on 35 oxides of early transition metals to which it gave over 4 eV, HSE06's gap was always wider than the measured one, mostly an edge of absorption, by 1.0 eV on average."}}, "run_times": {"this_property": ["r²SCAN single point, 8 runs (12 atoms): from 6 s (48 k-points) to 18 s (256 k-points) on 4 vCPUs, summing to 1.7 min.", "r²SCAN relaxation, 4 runs (12 atoms): from 8 s (48 k-points, 2 steps) to 18 s (72 k-points, 6 steps) on 4 vCPUs, summing to 57 s.", "r²SCAN relaxation (120 atoms, 2×2×2 k-mesh, 6 steps): 93 s on 16 vCPUs (AMD EPYC).", "r²SCAN single point with band energies, 3 runs: from 7 s (12 atoms, 72 k-points, bands at 149 k-points) to 79 s (120 atoms, 1 k-point, bands at 13 k-points) on 16 vCPUs (AMD EPYC), summing to 94 s.", "r²SCAN single point with band energies, 7 runs (12 atoms): from 7 s (72 k-points, bands at 15 k-points) to 10 s (72 k-points, bands at 39 k-points) on 4 vCPUs (AMD EPYC), summing to 56 s.", "r²SCAN+SOC single point with band energies (12 atoms, 48 k-points, bands at 16 k-points): 7 s on 16 vCPUs (AMD EPYC).", "r²SCAN+SOC single point with band energies, 2 runs (12 atoms, 10 k-points, bands at 9 k-points): 14 to 15 s each on 4 vCPUs (AMD EPYC).", "The learned potential PET-MAD, first guess at the structure, which DFT may not use (12 atoms): 13 s on 4 vCPUs (Intel Xeon).", "The learned potential PET-MAD, relaxations of the shaken end members, with the choice of their supercell (120 atoms): 30 s on 4 vCPUs (Intel Xeon).", "HSE06 single point with band energies, 4 runs (12 atoms, bands at 9 k-points): from 12 s (40 k-points) to 24 s (10 k-points) on 16 vCPUs (AMD EPYC), summing to 72 s.", "icet and the learned potential PET-MAD, search for a special quasirandom structure, and its relaxation to start DFT from (120 atoms): 43 s on 4 vCPUs (Intel Xeon).", "HSE06 single point with unfolded bands (120 atoms, 1 k-point, bands at 9 k-points): 72 min on 16 vCPUs (AMD EPYC).", "Together these used 21 vCPU-hours.", "Of these, the runs added for a random alloy's supercell (methods run: r²SCAN, a learned potential, HSE06, r²SCAN+SOC) used 21 vCPU-hours.", "A calculation may also rest on runs that weren't added for it.", "Its runs, timed or not, include those on its pure end members."]}}